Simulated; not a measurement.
{"material": "amorphous SiO₂/largely crystalline HfO₂ with an oxide layer of 50% Be and 50% C, at 3.6×10¹⁴ cations/cm²", "family": "thinner and thicker dipole layers between amorphous silica and largely crystalline hafnia", "design": {"dopant": "Be", "codopant": "C", "share": 50, "cations": 4}, "added_cations_1e14_per_cm2": {"Be": 1.81, "C": 1.81}, "method": "Learned potentials made this structure. NEP89 quenched the two films, and PET-MAD relaxed them, and then, with every mass set to 25 u, melted the middle of the stack at 5000 K, held it at 3200 K for 4.5 ps, cooled it to 1400 K in 9 ps and then to 100 K, and relaxed it. r²SCAN at 500 eV (PAW, Γ point, dipole correction) then relaxed it for up to 12 steps, towards 0.12 eV/Å. Atoms tagged 0 stayed where the potentials put them, and those tagged 2 moved as one body. The undoped stacks' and crystalline oxides' values were calculated beforehand in the DFT code, with the same PAW files. A threshold shift is the vacuum step of a blank, which is the same stack with a layer of HfO₂, less this stack's. In trials with C alone, at eight cations a cell, no chain of bonds joined the silica to the hafnia in 12 of 16 cells. The shift of such a cell is that of two separate faces with the oxide between them, and not of a bonded gate stack. About half of the carbon was free CO₂. The blank's layer has as many cations as this one. What HSE06 adds to the blank is taken from a blank with eight. No cell was tested for whether bonds still join the silica to the hafnia.", "check_against_measurements": "At this dose the method failed its check. With La, Al and Y, mean shifts from the blank were 0.165 V off, where predicting no shift gives 0.166, though the three came out in the measured order. From the stack with no layer, which wasn't the check's zero, they were 0.05 V off. The measured values were interpolated or scaled from other doses, and the other elements and quantities are unchecked at this one. No measured shift was compared for Be. No measured shift was compared for C.", "limits": "There is no silicon channel, gate metal or fixed charge, and the layer was put at the interface by hand. The potentials have no explicit long-range electrostatics. PET-MAD's energies favour large dipoles more than r²SCAN's do, so it probably exaggerates differences between layers. The slab's free faces can set its gap. The melt's height is fixed by an assumed volume for each oxide, which the added thickness mostly repeats.", "note": "This is one small glass. Its step scatters from glass to glass by 0.6 to 1.2 V, depending on the layer, so only the mean of many is a prediction. A state's shares are as the DFT code divides it among the atoms, and another division would give other shares.", "zero_of_the_shifts": "The blank only adds HfO₂ to HfO₂, which should shift nothing, yet its vacuum step lies 0.21 ± 0.05 V from that of the stack with no layer, for an unknown cause. So the zero of these shifts is unsure by about that much, and those from the blank were mostly more negative than the measured ones. This layer's mean shift is negative from the blank and positive from the stack with no layer, so the calculation doesn't show which way it moves a threshold.", "threshold_shift_of_all_cells_V": {"mean": -0.078, "standard_error": 0.097, "cells": 120, "mean_from_the_stack_with_no_layer": 0.145}, "r2SCAN": {"vacuum_step_hafnia_less_silica_eV": -0.356, "slab_gap_eV": 4.11, "highest_filled_state_shares": {"O": 0.95, "Si": 0.0, "Hf": 0.05, "C": 0.0, "Be": 0.0}, "lowest_empty_state_shares": {"O": 0.47, "Si": 0.02, "Hf": 0.48, "C": 0.02, "Be": 0.01}, "threshold_shift_V": -1.107, "largest_force_left_eV_per_angstrom": 0.081, "dopants": {"Be": {"effective_coordination_number": 2.93, "oxygen_bond_angstrom": 1.558, "share_of_its_oxygens_on_Si": 0.17, "share_of_its_oxygens_on_Hf": 1.0}, "C": {"effective_coordination_number": 2.48, "oxygen_bond_angstrom": 1.222, "share_of_its_oxygens_on_Si": 0.0, "share_of_its_oxygens_on_Hf": 0.6}}, "Si_O_Si_bridges": 45, "oxygens_on_one_Si": 5, "O_O_bonds": 0}, "structure_from_the_learned_potentials": {"cell_angstrom": [10.5, 10.5, 28.0], "elements": "O Si O Si O O Si Si O Si O Si O O O O Si O O O O Si Si O O O Si O O O O O Si O O O O Si O O O O Si O O Si Si Si O O O Si O O Si O O O O O O Si Si O O O O O Si Si Si Si O O O O O Hf O Hf O Hf O O O O Hf O O O Hf O O O Hf Hf O O O O O Hf O O O Hf O O O O O Hf Hf Hf Hf Hf Hf O O Hf O O O O Hf Hf O Hf O O Hf O Hf O O O O Hf Hf Hf O O O O O C O Be O Be O O C O", "tags": "1100011110000011101010000110011010101000100101000000110010011111111111001212111211112212122112111112212212221221121221222122121222221111221212111111111111", "positions_angstrom": [[2.501, 10.229, 13.05], [7.317, 2.677, 11.054], [5.775, 4.204, 5.648], [0.482, 7.724, 6.291], [7.397, 4.171, 7.657], [2.756, 3.698, 10.05], [5.553, 9.466, 11.073], [4.173, 6.935, 11.846], [6.402, 3.424, 12.137], [7.151, 4.893, 6.211], [1.87, 5.605, 8.526], [2.647, 4.184, 8.536], [4.549, 8.046, 6.549], [10.038, 4.964, 7.522], [6.578, 2.421, 9.653], [7.263, 5.551, 10.695], [6.508, 6.696, 9.879], [0.224, 9.252, 5.746], [7.791, 7.62, 9.624], [6.677, 8.81, 7.662], [5.516, 9.927, 12.562], [1.114, 0.074, 6.199], [10.056, 5.0, 5.891], [2.691, 8.866, 8.452], [0.391, 0.531, 7.567], [9.981, 2.55, 12.471], [2.429, 3.075, 11.503], [0.072, 7.45, 7.866], [1.223, 1.496, 5.418], [9.975, 5.832, 9.935], [10.382, 0.081, 12.23], [8.544, 4.627, 5.387], [2.847, 8.832, 10.03], [0.797, 4.043, 5.411], [1.811, 1.602, 11.323], [3.434, 2.932, 5.702], [6.771, 9.918, 10.136], [5.918, 7.465, 7.18], [4.088, 4.281, 7.801], [10.306, 6.548, 5.409], [3.89, 7.67, 13.239], [8.363, 1.619, 7.752], [0.286, 5.98, 8.547], [8.616, 3.538, 10.496], [2.669, 10.062, 6.252], [10.467, 3.993, 12.977], [9.507, 0.617, 8.375], [7.537, 9.067, 9.007], [5.611, 6.534, 8.472], [2.092, 7.518, 6.239], [8.942, 9.605, 8.479], [4.738, 3.371, 6.605], [3.99, 1.228, 14.888], [9.823, 1.157, 9.9], [7.131, 2.637, 8.142], [1.788, 3.089, 7.664], [9.459, 5.142, 12.348], [5.706, 2.26, 7.375], [6.842, 6.506, 6.243], [7.485, 2.893, 15.493], [4.183, 9.717, 10.301], [9.564, 1.289, 11.524], [4.993, 3.975, 12.71], [4.608, 5.409, 11.957], [3.853, 2.943, 12.246], [3.092, 7.343, 10.707], [5.601, 7.634, 11.054], [1.577, 9.532, 10.672], [1.484, 0.104, 11.901], [8.862, 5.091, 10.844], [1.808, 2.898, 6.027], [3.081, 8.616, 6.886], [0.585, 9.864, 16.922], [2.06, 9.035, 22.609], [9.087, 5.547, 19.137], [5.56, 9.033, 22.605], [3.996, 10.418, 17.068], [0.36, 5.967, 18.296], [7.008, 5.185, 16.615], [3.811, 2.636, 22.172], [0.621, 4.28, 17.117], [3.937, 1.338, 18.402], [7.245, 0.581, 16.806], [5.019, 4.121, 14.303], [3.813, 4.105, 20.781], [7.313, 4.104, 20.79], [5.723, 3.852, 16.153], [2.069, 6.592, 22.554], [2.83, 8.654, 15.265], [0.31, 4.108, 20.793], [7.31, 2.631, 22.176], [2.134, 6.06, 14.7], [5.615, 0.248, 18.952], [9.06, 6.591, 22.561], [3.762, 6.209, 18.355], [0.096, 0.889, 17.95], [2.352, 2.695, 14.558], [7.219, 8.11, 17.817], [2.13, 5.168, 19.028], [2.064, 3.784, 22.601], [7.315, 1.379, 20.59], [5.9, 9.406, 17.15], [3.819, 6.633, 20.595], [0.303, 1.382, 20.595], [9.363, 6.053, 16.85], [5.563, 5.222, 21.078], [0.308, 9.354, 20.796], [7.314, 6.632, 20.599], [1.766, 7.332, 17.808], [3.809, 9.353, 20.789], [9.059, 3.782, 22.609], [9.069, 4.077, 16.345], [2.004, 4.436, 15.665], [3.812, 7.884, 22.182], [4.188, 9.778, 14.09], [0.31, 7.887, 22.189], [9.061, 5.223, 21.085], [2.08, 0.401, 18.789], [5.562, 1.339, 22.541], [7.311, 7.884, 22.186], [3.81, 1.378, 20.59], [8.332, 3.25, 18.084], [7.313, 9.351, 20.791], [5.562, 6.589, 22.555], [2.414, 9.098, 17.162], [0.309, 2.635, 22.179], [5.46, 2.622, 17.806], [5.562, 10.467, 21.072], [0.313, 6.634, 20.604], [9.059, 9.034, 22.613], [2.059, 10.47, 21.078], [5.558, 3.781, 22.602], [7.439, 6.272, 18.276], [5.672, 9.176, 15.254], [8.514, 8.104, 13.288], [1.459, 4.122, 12.302], [2.059, 1.343, 22.546], [9.059, 10.471, 21.079], [7.31, 1.665, 18.53], [2.064, 5.224, 21.079], [8.98, 0.378, 18.92], [9.057, 1.34, 22.552], [9.673, 1.841, 16.415], [5.591, 5.541, 18.914], [3.806, 4.914, 16.72], [8.031, 7.152, 13.736], [4.308, 8.019, 17.745], [2.842, 7.338, 14.444], [2.945, 2.267, 16.61], [8.164, 1.548, 15.963], [7.938, 1.323, 11.689], [10.46, 4.152, 14.593], [3.099, 2.005, 15.33], [7.527, 6.194, 14.151]]}, "structure_after_r2SCAN": {"cell_angstrom": [10.5, 10.5, 28.0], "elements": "O Si O Si O O Si Si O Si O Si O O O O Si O O O O Si Si O O O Si O O O O O Si O O O O Si O O O O Si O O Si Si Si O O O Si O O Si O O O O O O Si Si O O O O O Si Si Si Si O O O O O Hf O Hf O Hf O O O O Hf O O O Hf O O O Hf Hf O O O O O Hf O O O Hf O O O O O Hf Hf Hf Hf Hf Hf O O Hf O O O O Hf Hf O Hf O O Hf O Hf O O O O Hf Hf Hf O O O O O C O Be O Be O O C O", "tags": "1100011110000011101010000110011010101000100101000000110010011111111111001212111211112212122112111112212212221221121221222122121222221111221212111111111111", "positions_angstrom": [[2.569, 10.147, 13.085], [7.394, 2.636, 11.043], [5.775, 4.204, 5.648], [0.482, 7.724, 6.291], [7.397, 4.171, 7.657], [2.776, 3.643, 10.023], [5.584, 9.416, 11.084], [4.223, 6.857, 11.813], [6.506, 3.395, 12.134], [7.151, 4.893, 6.211], [1.87, 5.605, 8.526], [2.647, 4.184, 8.536], [4.549, 8.046, 6.549], [10.038, 4.964, 7.522], [6.612, 2.406, 9.657], [7.317, 5.536, 10.683], [6.546, 6.669, 9.866], [0.224, 9.252, 5.746], [7.809, 7.604, 9.582], [6.677, 8.81, 7.662], [5.551, 9.87, 12.566], [1.114, 0.074, 6.199], [10.056, 5.0, 5.891], [2.691, 8.866, 8.452], [0.391, 0.531, 7.567], [10.047, 2.499, 12.438], [2.506, 2.994, 11.476], [0.072, 7.45, 7.866], [1.223, 1.496, 5.418], [10.001, 5.822, 9.942], [10.446, 0.028, 12.236], [8.544, 4.627, 5.387], [2.885, 8.759, 10.029], [0.797, 4.043, 5.411], [1.9, 1.512, 11.323], [3.434, 2.932, 5.702], [6.787, 9.902, 10.145], [5.918, 7.465, 7.18], [4.088, 4.281, 7.801], [10.306, 6.548, 5.409], [3.941, 7.59, 13.197], [8.363, 1.619, 7.752], [0.286, 5.98, 8.547], [8.672, 3.512, 10.467], [2.669, 10.062, 6.252], [10.557, 3.932, 12.954], [9.507, 0.617, 8.375], [7.537, 9.067, 9.007], [5.611, 6.534, 8.472], [2.092, 7.518, 6.239], [8.942, 9.605, 8.479], [4.738, 3.371, 6.605], [4.21, 1.196, 14.749], [9.87, 1.129, 9.892], [7.131, 2.637, 8.142], [1.788, 3.089, 7.664], [9.521, 5.079, 12.352], [5.706, 2.26, 7.375], [6.842, 6.506, 6.243], [7.665, 2.791, 15.428], [4.22, 9.639, 10.296], [9.632, 1.227, 11.52], [5.074, 3.912, 12.678], [4.682, 5.339, 11.913], [3.957, 2.877, 12.166], [3.159, 7.252, 10.652], [5.65, 7.588, 11.048], [1.631, 9.429, 10.725], [1.557, 0.026, 11.937], [8.907, 5.057, 10.856], [1.808, 2.898, 6.027], [3.081, 8.616, 6.886], [0.8, 9.803, 16.874], [2.314, 8.96, 22.522], [9.331, 5.472, 19.055], [5.814, 8.958, 22.518], [4.22, 10.36, 16.909], [0.599, 5.873, 18.223], [7.253, 5.109, 16.476], [4.065, 2.56, 22.084], [0.85, 4.151, 17.066], [4.195, 1.248, 18.294], [7.457, 0.462, 16.707], [5.097, 4.034, 14.268], [4.067, 4.03, 20.693], [7.566, 4.029, 20.702], [5.931, 3.782, 16.093], [2.323, 6.517, 22.466], [2.969, 8.534, 15.271], [0.564, 4.033, 20.705], [7.564, 2.556, 22.088], [2.298, 5.94, 14.693], [5.844, 0.154, 18.85], [9.314, 6.516, 22.473], [4.006, 6.154, 18.308], [0.326, 0.831, 17.88], [2.487, 2.58, 14.475], [7.448, 8.013, 17.716], [2.383, 5.081, 18.939], [2.318, 3.709, 22.514], [7.568, 1.304, 20.502], [6.128, 9.301, 17.054], [4.072, 6.558, 20.508], [0.557, 1.307, 20.507], [9.603, 5.952, 16.773], [5.817, 5.147, 20.99], [0.562, 9.278, 20.708], [7.567, 6.556, 20.511], [1.992, 7.262, 17.781], [4.063, 9.278, 20.701], [9.312, 3.707, 22.522], [9.275, 3.978, 16.278], [2.256, 4.314, 15.655], [4.066, 7.809, 22.094], [4.286, 9.688, 14.141], [0.564, 7.812, 22.101], [9.314, 5.148, 20.998], [2.343, 0.302, 18.7], [5.816, 1.264, 22.454], [7.564, 7.808, 22.098], [4.063, 1.303, 20.502], [8.546, 3.168, 18.034], [7.566, 9.276, 20.704], [5.816, 6.514, 22.467], [2.622, 9.037, 17.171], [0.563, 2.56, 22.092], [5.703, 2.539, 17.723], [5.815, 10.392, 20.985], [0.566, 6.559, 20.516], [9.312, 8.959, 22.526], [2.313, 10.395, 20.991], [5.812, 3.706, 22.514], [7.693, 6.178, 18.167], [5.826, 8.997, 15.173], [8.23, 8.302, 12.954], [1.54, 4.051, 12.262], [2.312, 1.268, 22.458], [9.313, 10.396, 20.992], [7.558, 1.552, 18.44], [2.317, 5.149, 20.992], [9.219, 0.288, 18.829], [9.31, 1.265, 22.465], [9.862, 1.738, 16.343], [5.839, 5.466, 18.809], [4.032, 4.847, 16.676], [7.688, 7.402, 13.447], [4.52, 7.99, 17.731], [2.945, 7.245, 14.426], [3.209, 2.222, 16.501], [8.359, 1.449, 15.88], [8.003, 1.275, 11.668], [10.594, 4.058, 14.556], [3.305, 1.939, 15.216], [7.14, 6.48, 13.892]]}, "run_times": ["melt and quench of 2 cells with the learned potential PET-MAD, 64 runs (154 atoms): 2,190 to 4,213 s each on 4 vCPUs (AMD EPYC, Intel Xeon).", "r²SCAN relaxation, 121 runs (154 atoms): 111 to 4,008 s each on 16 vCPUs (AMD EPYC, Intel Xeon).", "HSE06 single point, 4 runs (154 atoms): 328 to 388 s each on 16 vCPUs (AMD EPYC)."]}